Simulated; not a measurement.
{"formula": "CuGaTe2", "space_group": "I-42d", "property": "relaxed structure and ground state", "method": {"name": "r²SCANh", "program": "dft", "in_general": "The crystal is relaxed with density functional theory in a plane-wave PAW code, using r²SCANh, a hybrid of r²SCAN with a tenth of exact exchange, with spin. DFT starts from a learned potential's guess (PET-MAD or PET-OMat) where that lies near the starting structure, and from the starting structure too where the guess goes far. A few collinear magnetic orders are tried wherever a moment survives, and the relaxation keeps the starting symmetry unless such an order lowers it. All this is at 0 K, for perfectly ordered crystals, without zero-point energy, spin–orbit coupling, a Hubbard U or long-range dispersion forces. Here r²SCAN relaxes each crystal first and searches its magnetic orders. r²SCANh then relaxes it again on a coarser k-mesh, and its energy is corrected to the usual mesh by the change that r²SCAN shows between the two. That leaves an error of about 2 meV per atom in an insulator, and up to 20 in a metal. Where both functionals give a crystal no moments and a gap of over 0.15 eV, and r²SCAN shows that the coarser mesh displaces its structure, that is corrected in the same way.", "caveats": ["Spin–orbit coupling, which is left out, may narrow this gap. In our tests on 257 tellurides, pooled over methods from PBE and r²SCAN to hybrids and G₀W₀, it took 0.2 eV off the gap in the median, and up to 0.6."]}, "structure": {"cell": {"a": 6.035, "c": 11.967}, "sites": [["Cu", "4a", 0, 0, 0], ["Ga", "4b", 0, 0, 0.5], ["Te", "8d", 0.2413, 0.25, 0.125]], "relaxed_in": "r²SCANh", "starting_structure": "a calculated one from the Materials Project", "before_relaxation": {"space_group": "I-42d", "cell": {"a": 6.025, "c": 12.025}, "sites": [["Cu", "4a", 0, 0, 0], ["Ga", "4b", 0, 0, 0.5], ["Te", "8d", 0.2386, 0.25, 0.125]]}}, "values": {"volume_Å3_per_atom": 27.24, "density_g_per_cm3": 5.92, "formation_energy_eV_per_atom": -0.401, "band_gap_eV": 1.34, "least_direct_gap_eV": 1.34, "magnetic_order": "none"}, "measured": ["Measured at an unlisted temperature: a = 5.994 Å and c = 11.910 Å (Hahn et al., Zeitschrift für anorganische und allgemeine Chemie 271, 153, 1953; COD 1542204). The relaxed volume is 1.9% larger. Only the cell is compared, since that entry's coordinates are uncertain."], "notes_on_the_results": {"notes": ["Relaxed CuGaTe₂: space group I-42d, 8 atoms in the primitive cell, 27.24 Å³ per atom, 5.92 g/cm³", "Neighbours: Cu has 4 Te at 2.58 Å [CuTe₄ tetrahedron]. Ga has 4 Te at 2.64 Å [GaTe₄ tetrahedron]. Te has 2 Cu at 2.58 Å and 2 Ga at 2.64 Å.", "Formation energy: −0.401 eV per atom, from fcc Cu (space group Fm-3m), α-Ga (space group Cmce) and trigonal Te (space group P3_121).", "Magnetism: no moments. No lower state with moments came from a search in r²SCAN, or from a start with high spins in r²SCANh.", "r²SCAN had relaxed the crystal to 27.33 Å³ per atom.", "Band gap (r²SCANh): 1.34 eV, direct, at Γ. Spin–orbit coupling, which is left out, may narrow this gap. In our tests on 257 tellurides, pooled over methods from PBE and r²SCAN to hybrids and G₀W₀, it took 0.2 eV off the gap in the median, and up to 0.6. On this structure r²SCAN's gap is 0.77 eV, and direct."]}, "run_times": {"this_calculation": ["r²SCAN single point, 5 runs (8 atoms): from 8 s (75 k-points) to 12 s (6×6×6 k-mesh) on 4 vCPUs (AMD EPYC), summing to 49 s.", "r²SCAN relaxation (8 atoms, 5×5×5 k-mesh, 4 steps): 10 s on 4 vCPUs (AMD EPYC).", "r²SCANh single point, 3 runs (8 atoms, 75 k-points): from 24 s to 78 s (spin-polarised) on 16 vCPUs (Intel Xeon), summing to 2.3 min.", "r²SCANh single point, 2 runs (8 atoms, 75 k-points): 75 s (spin-polarised) and 1.7 min on 16 vCPUs.", "PBEsol+U single point (8 atoms, 16 k-points, spin-polarised): 5 s on 4 vCPUs (AMD EPYC).", "r²SCANh relaxation (8 atoms, 75 k-points, 4 steps): 38 s on 16 vCPUs (AMD EPYC).", "r²SCAN single point with band energies, 2 runs (8 atoms, 5×5×5 k-mesh): 10 s (bands at 3 k-points) and 19 s (bands at 70 k-points) on 4 vCPUs (AMD EPYC).", "r²SCANh single point with band energies (8 atoms, 75 k-points, bands at 3 k-points): 34 s on 16 vCPUs (AMD EPYC).", "Together these used 1.8 vCPU-hours."]}}